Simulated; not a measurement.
{"step": "Ru(C2H5)Cp(CO)2* + H* → Ru(C2H5)(CO)2* + CpH*", "abbreviations": {"CpH": "cyclopentadiene, C5H6", "Cp": "cyclopentadienyl, C5H5"}, "face": "Ru(10-11)", "about": "Part of a network of reactions for the thermal atomic layer deposition of Ru on itself. The slab was cut from the crystal at rev-vdW-DF2's lattice (a = 2.711, c = 4.276 Å), and is 6.5 Å thick, with its lowest 50% of atoms held. In rev-vdW-DF2 its surface energy is 10% above that of the lowest face that was tried, (0001). In rev-vdW-DF2's tests of this slab with Cl, CO and an adatom, a finer k-mesh than the energies' moved an energy of adsorption by up to 0.02 eV (1.0%), a wider cell (where the site was the same) by 0.008 eV (0.4%), and more held layers by 0.09 eV (4.8%), where the percentages are of those energies' mean size.", "method": "Plane-wave PAW DFT in our DFT code. rev-vdW-DF2 made the structures and vibrations, from starts that learned potentials proposed, and r²SCAN+rVV10, optB88-vdW and RPBE are single points on those structures. optB88-vdW is close kin to rev-vdW-DF2, so their agreement shows little, and RPBE has no dispersion, so it binds large fragments too weakly. A star marks what is adsorbed. Each fragment is alone in its cell on a clean face, where a film that grows is crowded and rough. Energies are electronic, with no zero-point energy unless they say so. The slab is Ru96, with its lowest 48 atoms held, in a cell of 1.59 nm² by 25 Å, with a dipole correction. Its k-mesh is 2×2 shifted for structures and 2×2 shifted for energies, which are extrapolated from a Gaussian smearing of 0.2 eV. Each energy had a search for lower electronic states. rev-vdW-DF2's also tested for a magnet, and the other methods have spin only where it found one. Wavenumbers are with the slab held still, so by the reduced mass the stretch of a bond to one of its atoms is too low, by up to about half where that atom is much the lighter. Reactants and products are each at their lowest found, and apart, from runs that aren't among those timed here. For a metal complex that any cycle doses, a whole silane, H2, O2, O3 and N2O, that is only among the forms in which it lands from the gas. Atoms count as bonded within 1.22 times the sum of their covalent radii plus 0.1 Å, and hollows of different stacking aren't told apart.", "search": "The learned potential PET-MAD began 32 scans, and refined the lowest. Another learned potential climbed from 32 copies of the lowest tops. A second search began from a low pose of Ru(C2H5)Cp(CO)2* that DFT had relaxed. DFT tried 2 of the lowest paths, and a lower one may exist. Moves between sites and conformers are taken to be faster than the step. One calculator jumped between all these structures, which is the likely cause of any warning on its trajectory's energy.", "known_errors": ["Against 15 barriers of small molecules on Ru, Rh, Ir and NiAl, derived from measurements (three are those of functionals that match molecular beams, one of them RPBE), the mean absolute error was 0.41 eV (46% of the mean size) in rev-vdW-DF2, 0.50 (55%) in r²SCAN+rVV10, 0.35 (39%) in optB88-vdW and 0.16 (18%) in RPBE. On average rev-vdW-DF2 put the 7 from the gas 0.56 eV (77%) too low, the 5 splittings on the surface 0.29 eV (31%) too low and the 3 recombinations 0.28 eV (22%) too high. In rev-vdW-DF2, 29 differences between them of over 0.2 eV (0.87 on average) were 58% off, and 86% had the right sign. So rev-vdW-DF2 missed our pass mark (0.2 eV and 25%, with differences under 50% off and 85% right in sign). RPBE met it. Trends between faces are barely tested. No measured case had a halogen, a precursor or a large ligand, or was on Mo or a silicide.", "In all 26 whole reactions that were checked against tabulated enthalpies (of metal halides, carbonyls and RuO₄), all four methods put the way from the gaseous precursor to the film too far uphill, by a mean 1.6 to 1.9 eV a molecule (47% to 57% of the mean size). Their spread doesn't show this error, and how it's shared among the steps is unknown.", "A random 162 steps were searched again on PET-MAD alone, about three times as hard and from another seed. In rev-vdW-DF2 its top was over 0.1 eV lower (about 14% of a typical barrier) in 24, and that much higher in 11. Only 10 of the lower ones were converged saddles that lead to the products, and those were at most 0.5 eV lower.", "As a test of the program alone, VASP made r²SCAN+rVV10 single points on the same structures for 1099 steps of smaller fragments without spin. Its barriers differed from our DFT code's by a mean 0.004 eV (0.6% of their mean size), and by at most 0.03."], "outcome": "The top is a saddle that was converged on DFT's forces, with a negative curvature along its mode. DFT relaxations from its two sides gave the structures before and after it. Those could stop at 0.05 eV/Å, so either may be a shelf and no true minimum. It's the highest point of a path of several stages, not all of which DFT followed.", "top_above_the_reactants_eV": {"rev-vdW-DF2": 0.9, "r²SCAN+rVV10": 0.99, "optB88-vdW": 0.89, "RPBE": 0.91, "range": "0.10 eV, 11% of their mean size (0.10 eV without RPBE)"}, "reaction_energy_eV": {"rev-vdW-DF2": -0.85, "r²SCAN+rVV10": -1.01, "optB88-vdW": -0.81, "RPBE": -0.85, "range": "0.20 eV, 23% of their mean size (0.20 eV without RPBE)", "signs": "agree"}, "rates": {"about": "By transition-state theory, at kT/h over the highest in free energy of the top and the two sides, with no tunnelling, diffusion or count of equivalent paths. Where two fragments meet, a constant is per site, and is to be multiplied by both coverages. The adsorbate's atoms vibrate harmonically on a rigid slab, with imaginary modes and those under 50 cm⁻¹ raised to that, which understates the entropy of what is loosely bound.", "°C": [200, 300, 400], "forward": {"rev-vdW-DF2_zero_point_change_to_the_top_eV": -0.08, "rev-vdW-DF2_prefactor_over_the_top_at_300_°C_per_s": "1.9e+13", "log10_rate_constant_per_s": {"rev-vdW-DF2": [4.4, 6.0, 7.2], "r²SCAN+rVV10": [3.5, 5.2, 6.5], "optB88-vdW": [4.6, 6.2, 7.3], "RPBE": [4.3, 5.9, 7.1], "range": [1.1, 1.0, 0.8], "range_without_RPBE": [1.1, 1.0, 0.8]}}, "backward": {"rev-vdW-DF2_zero_point_change_to_the_top_eV": -0.12, "rev-vdW-DF2_prefactor_over_the_top_at_300_°C_per_s": "1.0e+13", "log10_rate_constant_per_s": {"rev-vdW-DF2": [-4.5, -1.4, 0.8], "r²SCAN+rVV10": [-7.1, -3.5, -1.0], "optB88-vdW": [-3.9, -0.9, 1.3], "RPBE": [-4.6, -1.4, 0.8], "range": [3.2, 2.6, 2.3], "range_without_RPBE": [3.2, 2.6, 2.3]}}}, "in_rev-vdW-DF2": {"apart": {"Ru(C2H5)Cp(CO)2*": "Ru to 4 Ru; C to 1 Ru; C to 2 Ru (×2); H to 1 Ru; O to 2 Ru; C to 3 Ru; O to 1 Ru", "H*": "H to 3 Ru", "Ru(C2H5)(CO)2*": "Ru to 4 Ru; C to 3 Ru (×2); O to 1 Ru", "CpH*": "C to 2 Ru (×2); C to 1 Ru (×2); H to 1 Ru"}, "along_the_path": {"before": {"eV_against_the_top_on_the_structures_mesh": -0.78, "parting_Ru1–C15_Å": 2.36, "forming_C11–H23_Å": 2.87, "bonded": "Ru to 4 Ru; C to 2 Ru (×2); C to 1 Ru; O to 2 Ru; C to 3 Ru; O to 1 Ru; H to 3 Ru"}, "top": {"eV_against_the_top_on_the_structures_mesh": 0.0, "parting_Ru1–C15_Å": 2.19, "forming_C11–H23_Å": 1.59, "bonded": "Ru to 4 Ru; C to 2 Ru (×2); H to 1 Ru (×2); C to 1 Ru; O to 2 Ru; C to 3 Ru; O to 1 Ru"}, "after": {"eV_against_the_top_on_the_structures_mesh": -0.74, "parting_Ru1–C15_Å": 2.28, "forming_C11–H23_Å": 1.1, "bonded": "Ru to 4 Ru; C to 2 Ru (×3); H to 1 Ru; C to 1 Ru; O to 2 Ru; O to 1 Ru"}}, "at_the_top": {"bonds_to_the_slab_Å": {"Ru1–Ru(s)": [2.64, 2.67, 2.84, 2.84], "C9–Ru(s)": [2.2, 2.29], "H10–Ru(s)": [1.94], "C17–Ru(s)": [2.23], "C19–Ru(s)": [2.0, 2.1], "O20–Ru(s)": [2.2, 2.26], "C21–Ru(s)": [2.18, 2.29, 2.39], "O22–Ru(s)": [2.18], "H23–Ru(s)": [1.85]}, "own_bonds_Å": {"Ru1–C2": 2.18, "C2–C5": 1.52, "C9–H10": 1.16, "C9–C11": 1.48, "Ru1–C13": 2.23, "C11–C13": 1.46, "Ru1–C15": 2.19, "C13–C15": 1.45, "C9–C17": 1.47, "C15–C17": 1.46, "Ru1–C19": 2.09, "C19–O20": 1.3, "Ru1–C21": 1.93, "C21–O22": 1.24}, "bader_charge_e": -1.36, "bader_charges_e": {"Ru1": 0.6, "C2": -0.12, "C5": 0.03, "C9": -0.22, "C11": -0.04, "C13": -0.11, "C15": -0.12, "C17": -0.11, "C19": 0.26, "O20": -1.06, "C21": 0.45, "O22": -1.06}, "work_function_eV": {"clean": 5.2, "with_it": 4.75}, "d_band_centre_of_the_bonded_atoms_when_clean_eV": -1.38, "largest_move_of_a_slab_atom_Å": 0.17, "wavenumbers_cm-1": "957i 41 86 93 97 124 130 145 164 189 208 235 246 255 272 280 300 328 337 355 361 394 409 453 500 525 551 558 695 704 714 743 759 779 812 841 871 918 924 943 984 991 995 1034 1062 1153 1156 1186 1203 1213 1242 1277 1302 1342 1359 1418 1434 1439 1452 2388 2912 2955 2978 2997 3020 3054 3057 3116 3126", "structure_Å": "Ru1 0.00 0.00 1.90; C2 1.13 0.48 3.70; H3 2.17 0.55 3.37; H4 1.06 -0.39 4.37; C5 0.70 1.75 4.41; H6 1.42 1.99 5.22; H7 -0.29 1.68 4.88; H8 0.69 2.63 3.74; C9 -3.01 -1.62 1.83; H10 -4.04 -2.12 1.95; C11 -1.86 -2.35 2.41; H12 -1.97 -3.39 2.74; C13 -1.10 -1.40 3.23; H14 -0.46 -1.74 4.04; C15 -1.77 -0.12 3.18; H16 -1.72 0.62 3.97; C17 -2.92 -0.23 2.29; H18 -3.81 0.40 2.40; C19 1.10 1.63 1.19; O20 1.98 2.52 1.56; C21 1.38 -1.31 1.56; O22 2.15 -2.08 2.17; H23 -1.06 -2.88 1.15; Ru(s) 1.60 0.13 -0.20; Ru(s) -0.15 -1.95 -0.17; Ru(s) -0.51 1.84 0.04; Ru(s) -2.24 -0.25 0.17; Ru(s) -4.01 -2.37 0.02; Ru(s) 3.31 2.23 -0.25; Ru(s) 1.25 3.97 0.07; Ru(s) 2.49 -2.42 0.04"}}, "notes": ["Whatever has over nine atoms other than H is in a wider cell than the rest. Each energy is taken against its own cell's clean slab."], "run_times": ["a search for a fragment's poses with the learned potential PET-MAD (118 atoms): 1,679 s on 16 vCPUs (Intel Xeon).", "a search for a step's saddles with the learned potential PET-MAD, 2 runs (119 atoms): 3,592 to 5,308 s each on 16 vCPUs (AMD EPYC, Intel Xeon).", "rev-vdW-DF2 search for a saddle and its ends in our DFT code, with the learned potential PET-MAD choosing the steps, 2 runs (119 atoms): 1,817 to 11,443 s each on 16 vCPUs (AMD EPYC).", "rev-vdW-DF2 relaxation of a slab in our DFT code (96 atoms): 107 s on 16 vCPUs (Intel Xeon).", "rev-vdW-DF2 single point on a slab in our DFT code, with a search for lower electronic states, 3 runs (96 to 119 atoms): 45 to 568 s each on 16 vCPUs (AMD EPYC, Intel Xeon).", "r²SCAN+rVV10 single point on a slab in our DFT code, with a search for lower electronic states, 2 runs (96 to 119 atoms): 422 to 1,145 s each on 16 vCPUs (Intel Xeon).", "optB88-vdW single point on a slab in our DFT code, with a search for lower electronic states, 2 runs (96 to 119 atoms): 58 to 76 s each on 16 vCPUs (AMD EPYC).", "RPBE single point on a slab in our DFT code, with a search for lower electronic states, 2 runs (96 to 119 atoms): 39 to 175 s each on 16 vCPUs (AMD EPYC, Intel Xeon).", "searches for saddles and their ends with a learned potential, and not DFT (119 atoms): 27 s on one shared H100.", "rev-vdW-DF2 force constants of an adsorbate by finite differences in our DFT code, 4 runs (119 atoms): 1,059 to 1,353 s each on 16 vCPUs (AMD EPYC)."]}